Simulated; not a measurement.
{"formula": "Y8CoIn3", "space_group": "P6_3mc", "property": "Bader charges", "method": {"name": "r²SCAN, with Bader's analysis of the density", "program": "our DFT code", "known_error": "In our tests on over 100 crystals, our DFT code's and VASP's mean charges of an element differed by 0.01 e in the median, and by about 0.3 e at most, in perchlorates, where our DFT code's match a calculation with all the electrons."}, "notes": ["Sites are numbered by element in the order of the structure's list, and are given only where an element's atoms differ by 0.05 e or more.", "A Bader charge is not an oxidation state: in a salt it's usually smaller, and in an alloy it also counts how the atoms share the space.", "Our own script averages the atoms' charges, and gives any maximum of the density on a bond between two like atoms of a non-metal or metalloid to those atoms.", "Electrons between the atoms, as in an electride, count as an atom's unless the density has a maximum there.", "The remaining notes are on the crystal's structure and ground state.", "r²SCAN can give a metal moments that are too large, or that the real one lacks, and can choose the wrong order."], "structure": {"cell": {"a": 10.382, "c": 7.076}, "sites": [["Y", "2a", 0, 0, 0], ["Y", "2b", "1/3", "2/3", 0.0982], ["Y", "6c", 0.177, 0.823, 0.7787], ["Y", "6c", 0.4647, 0.5353, 0.4868], ["Co", "2b", "1/3", "2/3", 0.7117], ["In", "6c", 0.1636, 0.8364, 0.2383]], "relaxed_in": "r²SCAN", "starting_structure": "a calculated one from the Materials Project"}, "values": {"mean_charges_e": {"Y": 1.29, "Co": -3.07, "In": -2.43}, "charges_of_unlike_sites_e": {"Y1": 1.38, "Y2": 1.3, "Y3": 1.27, "Y4": 1.29}, "mean_basin_volumes_Å3": {"Y": 20.0, "Co": 36.8, "In": 44.5}}, "ground_state": {"method": "r²SCAN", "program": "our DFT code", "energy_above_hull_meV_per_atom": 0, "magnetic_order": "antiferromagnetic"}, "run_times": {"this_property": ["Our DFT code, r²SCAN single point with Bader charges (48 atoms, 100 k-points, spin-polarised): 9.2 min on 16 vCPUs (AMD EPYC)."]}}